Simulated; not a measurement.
{"formula": "TlNCl", "space_group": "Immm", "property": "spin–orbit splittings at the band edges", "method": {"name": "r²SCAN with spin–orbit coupling", "program": "dft", "known_error": "In our tests on 11 semiconductors with no atom heavier than tellurium, r²SCAN's split-off energies were typically 5% under the measured ones (in Carrier and Wei, arXiv:cond-mat/0403409), while its gaps are usually too narrow, and its spin splittings have had only one test against measurement (Sakano et al., arXiv:1205.3005)."}, "notes": ["The bands, and so the gap, were made self-consistent with spin–orbit coupling, with no atom moved.", "The crystal has an inversion, which with time reversal keeps every level twofold, so no band's spins are split.", "Coordinates of k are in the reciprocal axes of the conventional cell.", "The remaining notes are on the crystal's structure and ground state.", "Without spin–orbit coupling, the gap in r²SCAN+rVV10 of a halide of Tl or Pb is typically about 10% too narrow."], "structure": {"cell": {"a": 4.192, "b": 4.444, "c": 18.12}, "sites": [["Tl", "4i", 0, 0, 0.3494], ["N", "4g", 0, 0.1231, 0], ["Cl", "4i", 0, 0, 0.1889]], "relaxed_in": "r²SCAN+rVV10", "starting_structure": "a calculated one from the Open Quantum Materials Database"}, "values": {"r²SCAN_gap_without_the_coupling_eV": 3.29, "r²SCAN_gap_with_the_coupling_eV": 3.29, "valence_top_at": "near k = (0, 0.44, 0.73)", "conduction_bottom_at": "zone-boundary point k = (0.5, 0.5, 0)", "valence_spin_splitting_meV": 0, "valence_spin_splitting_coefficient_α_eV_Å": 0, "conduction_spin_splitting_meV": 0, "conduction_spin_splitting_coefficient_α_eV_Å": 0}, "ground_state": {"method": "r²SCAN+rVV10", "program": "dft", "energy_above_hull_meV_per_atom": 48, "magnetic_order": "none"}, "notes_on_the_results": {"notes": ["Without the coupling, neither edge is a threefold level that lies clear of the other bands, so no split-off energy is given.", "The remaining notes are on the crystal's structure and ground state.", "The crystal's relaxation began in space group C2/m with 6 atoms in the primitive cell, and ended within 0.03 Å of the higher symmetry of space group Immm."]}, "run_times": {"this_property": ["r²SCAN single point, 2 runs (6 atoms): 6 s (60 k-points) and 8 s (243 k-points) on 4 vCPUs (Intel Xeon).", "r²SCAN single point with band energies, 3 runs (6 atoms, 60 k-points): from 5 s (bands at 15 k-points) to 8 s (bands at 43 k-points) on 4 vCPUs (Intel Xeon), summing to 21 s.", "r²SCAN+SOC single point with band energies (6 atoms, 60 k-points, with a search for the band edges over many further k-points): 7 s on 16 vCPUs (Intel Xeon).", "Together these used 4.2 vCPU-minutes."]}}